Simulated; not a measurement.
{"material": "amorphous Ge₄₀Se₆₀", "family": "infrared chalcogenide glasses", "design": {"base": "Se", "second": "Ge", "second_percent": 40, "third": null, "third_percent": 0, "fourth": null, "fourth_percent": 0}, "nominal_atomic_percent": {"Ge": 40.0, "Se": 60.0}, "method": "One cell of this glass, which learned potentials quenched from the melt and DFT then relaxed. One cell's values scatter about the glass's. The melts were cooled under a load, which was chosen to bring six trial glasses near their measured densities. So fast a quench leaves more disorder than a real glass has, and the composition may really crystallise or unmix. VASP then calculated the cells in r²SCAN+rVV10 at one k-point, without spin. A cell counts as relaxed if no force is over 0.15 eV/Å. A learned potential proposes how the ions follow a strain or a field, and directions in which it slides are pinned. That can leave one cell's modulus a fifth too high. The moduli are Voigt's averages, an upper bound. Neighbours are counted within 0.4 Å of the sum of their covalent radii but not across four-membered rings, and their means are over the atoms. The mean bond length averages each kind of bond's median. The formation energy is from the elements' crystals and molecules, whose runs had their own cutoff and k-meshes, with no correction. The electrons' responses are plain r²SCAN's. The spectrum is of independent electrons on a finer mesh, with the empty bands raised by HSE06's shift. Tauc's line is fitted where α is 100,000 to 400,000 per cm. The index is at 1550 nm, from that spectrum alone. The index leaves out the defects' absorption, below the Tauc gap or under 0.25 eV in r²SCAN. A nearly gapless cell's index can be a fifth from the others'.", "check_against_measurements": {"summary": "Against measurements on chalcogenide films and glasses, this method's mean error, and its root-mean-square error in a change, were: density 3% low and 4% (32 cases, and 1 with no value); Young's modulus 14% low and 20% (32 cases); index 7% high and 11% (18 cases); dielectric constant κ 4% high and 24% (8 cases, and 2 with no value); Tauc gap 22% low and 29% (27 cases). Over amorphous materials of all sorts, they were 1% high and 2% for 50 bond lengths, and 1% high and 13% for 53 coordination numbers. Between like materials the Tauc gap did no better than predicting no change. There were too few cases to judge dielectric constant κ. No formation energy or thermal conductivity was compared.", "properties": {"density": {"bar": "met", "least_change_taken_as_resolved": "10%"}, "Young's modulus": {"bar": "missed, with an error in a change of 20%, against a bar of 13% and 44% for predicting no change", "least_change_taken_as_resolved": "22%"}, "refractive index": {"bar": "missed, with an error in a change of 11%, against a bar of 3.5% and 22% for predicting no change", "least_change_taken_as_resolved": "13%"}, "mean bond length": {"bar": "missed, with an error in a change of 2.7% among films, against a bar of 2% and 22% for predicting no change", "least_change_taken_as_resolved": "4%"}, "mean coordination number": {"bar": "missed, with an error in a change of 13% (15% among films), against a bar of 10% and 69% for predicting no change", "least_change_taken_as_resolved": "17%"}}, "failed": {"Tauc gap, between like materials": "an error in a change of 29%, against a bar of 9% and 24% for predicting no change"}}, "atoms_in_the_cell": {"Ge": 40, "Se": 60}, "density_g_per_cm3": 4.361, "youngs_modulus_gpa": 19.034, "mean_coordination": 2.74, "mean_bond_length_angstrom": 2.406, "formation_energy_ev_per_atom": -0.181, "bulk_modulus_gpa": 14.825, "shear_modulus_gpa": 7.4, "failures": [], "structure_from_the_learned_potential": {"cubic_cell_side_angstrom": 14.277, "positions_angstrom": {"Ge": [[7.227, 5.037, 5.863], [0.634, 11.211, 13.464], [8.91, 11.207, 10.197], [7.17, 14.175, 2.951], [1.018, 0.244, 6.744], [12.394, 5.292, 3.095], [13.575, 6.296, 11.956], [3.843, 0.707, 10.654], [3.591, 13.96, 13.974], [6.892, 0.255, 11.299], [4.369, 5.586, 4.75], [2.006, 7.843, 10.319], [3.987, 13.229, 4.855], [11.653, 8.874, 13.271], [13.214, 7.945, 2.047], [8.263, 9.974, 2.645], [4.732, 11.302, 1.914], [9.549, 11.614, 5.452], [8.005, 2.717, 0.747], [7.579, 9.095, 12.951], [4.486, 6.432, 8.311], [1.696, 11.099, 6.445], [11.656, 9.252, 4.024], [0.595, 0.739, 12.144], [3.131, 2.155, 5.015], [2.869, 4.297, 10.969], [8.38, 13.082, 12.935], [5.516, 8.766, 0.062], [0.881, 9.712, 9.069], [12.308, 2.311, 1.913], [5.387, 6.866, 11.61], [12.038, 3.381, 10.422], [9.125, 13.736, 7.013], [8.913, 8.385, 5.662], [8.819, 3.061, 11.966], [0.36, 13.975, 1.075], [1.493, 6.561, 4.005], [11.984, 9.162, 10.805], [9.569, 2.726, 3.974], [12.32, 0.797, 8.763]], "Se": [[2.752, 2.395, 9.43], [0.368, 9.149, 6.806], [0.237, 12.684, 5.471], [2.52, 11.381, 8.664], [11.865, 2.956, 4.393], [12.059, 6.582, 13.776], [3.168, 7.451, 5.535], [9.574, 1.474, 13.642], [5.041, 4.33, 6.741], [4.217, 10.639, 13.818], [9.472, 0.422, 3.292], [7.293, 4.239, 13.359], [2.758, 4.575, 3.335], [12.203, 3.082, 8.069], [10.57, 11.357, 3.223], [7.182, 12.231, 1.57], [1.335, 8.151, 2.254], [7.85, 11.93, 8.254], [9.153, 4.211, 2.181], [0.245, 14.236, 8.987], [8.119, 6.791, 7.252], [1.243, 7.5, 12.542], [6.106, 1.691, 1.785], [13.745, 6.118, 5.058], [5.464, 13.705, 9.528], [8.372, 2.982, 6.021], [6.508, 5.796, 3.747], [9.879, 9.083, 9.763], [0.774, 2.336, 5.784], [5.037, 1.517, 12.545], [4.616, 6.622, 13.821], [4.25, 8.658, 10.465], [7.45, 10.229, 5.151], [7.908, 2.034, 10.067], [1.619, 12.018, 1.326], [10.823, 9.653, 6.475], [13.426, 10.921, 10.199], [5.355, 4.934, 10.254], [11.422, 13.226, 7.664], [10.33, 12.571, 11.401], [12.731, 7.094, 9.878], [2.043, 5.803, 9.005], [12.941, 10.091, 0.582], [5.59, 8.906, 2.392], [9.553, 9.563, 14.178], [3.564, 10.888, 4.963], [3.422, 0.067, 6.926], [11.669, 1.141, 11.036], [2.449, 13.285, 11.736], [14.039, 4.117, 1.748], [14.028, 4.006, 11.643], [10.257, 4.755, 11.137], [6.329, 13.707, 5.119], [3.086, 0.317, 3.212], [13.385, 13.333, 13.384], [13.465, 0.342, 2.915], [6.964, 11.009, 11.643], [7.691, 7.305, 11.422], [1.776, 1.44, 0.15], [9.799, 7.574, 3.652]]}}, "structure_relaxed_by_dft": {"cubic_cell_side_angstrom": 14.278, "positions_angstrom": {"Ge": [[7.316, 5.071, 6.768], [0.529, 11.23, 13.374], [8.907, 11.268, 10.182], [7.109, 14.161, 2.894], [0.986, 0.205, 6.597], [12.355, 5.266, 2.954], [13.532, 6.324, 12.02], [3.755, 0.719, 10.665], [3.606, 13.925, 13.995], [6.856, 0.266, 11.257], [4.412, 5.441, 5.046], [1.993, 7.866, 10.437], [3.971, 13.179, 4.781], [11.604, 8.864, 13.284], [13.392, 7.993, 2.249], [8.345, 9.893, 2.667], [4.804, 11.113, 2.081], [9.601, 11.695, 5.357], [7.946, 2.715, 0.72], [7.547, 9.078, 12.884], [4.39, 6.085, 8.258], [1.695, 11.052, 6.484], [11.804, 9.51, 3.827], [0.605, 0.751, 12.134], [3.095, 2.179, 4.921], [2.781, 4.305, 11.12], [8.318, 13.13, 12.933], [5.552, 8.697, 0.055], [0.897, 9.737, 9.19], [12.282, 2.313, 1.806], [5.353, 6.8, 11.562], [12.022, 3.443, 10.375], [9.047, 13.786, 6.887], [9.334, 8.349, 5.643], [8.788, 3.077, 11.898], [0.363, 13.942, 1.081], [1.617, 6.592, 4.012], [11.934, 9.2, 10.831], [9.407, 2.742, 4.029], [12.338, 0.908, 8.633]], "Se": [[2.515, 2.39, 9.573], [0.421, 9.078, 6.947], [0.269, 12.587, 5.351], [2.499, 11.443, 8.695], [11.759, 2.95, 4.271], [11.969, 6.568, 13.778], [3.147, 7.379, 5.668], [9.534, 1.494, 13.589], [4.271, 3.968, 6.923], [4.142, 10.532, 13.996], [9.392, 0.461, 3.142], [7.279, 4.253, 13.313], [2.897, 4.635, 3.321], [12.305, 3.227, 8.025], [10.594, 11.551, 3.117], [7.143, 12.165, 1.589], [1.521, 8.254, 2.313], [7.829, 12.022, 8.259], [8.918, 4.232, 2.22], [0.214, 14.193, 8.836], [9.269, 6.686, 7.198], [1.199, 7.514, 12.659], [6.013, 1.623, 1.666], [13.712, 6.331, 4.839], [5.385, 13.78, 9.481], [8.284, 2.845, 6.053], [6.637, 6.017, 4.584], [9.899, 9.186, 9.646], [0.704, 2.289, 5.619], [5.008, 1.512, 12.533], [4.637, 6.57, 13.804], [4.236, 8.657, 10.533], [7.653, 10.07, 5.216], [7.872, 2.035, 10.011], [1.626, 11.976, 1.243], [11.136, 9.888, 6.279], [13.399, 10.963, 10.237], [5.249, 4.782, 10.326], [11.407, 13.4, 7.467], [10.311, 12.598, 11.45], [12.773, 7.157, 9.914], [1.933, 5.819, 9.163], [12.959, 10.083, 0.542], [5.81, 8.724, 2.392], [9.489, 9.556, 14.185], [3.575, 10.83, 5.018], [3.38, 0.083, 6.823], [11.679, 1.183, 10.927], [2.422, 13.259, 11.729], [14.07, 4.09, 1.69], [13.944, 4.018, 11.721], [10.196, 4.791, 11.039], [6.315, 13.641, 5.074], [3.146, 0.207, 3.057], [13.332, 13.39, 13.384], [13.4, 0.32, 2.876], [6.942, 11.042, 11.622], [7.648, 7.336, 11.3], [1.778, 1.423, 0.15], [10.026, 7.743, 3.453]]}}, "run_times": ["melt and quench on a learned NEP in LAMMPS, and an anneal on PET-MAD-S 1.6, 6 runs (100 atoms): 774 to 871 s each on 4 vCPUs (AMD EPYC, Intel Xeon).", "r²SCAN+rVV10 relaxation in VASP, 6 runs (100 atoms): 410 to 1,213 s each on 16 vCPUs (AMD EPYC, Intel Xeon).", "r²SCAN response to a field in VASP, 4 runs (100 atoms): 909 to 3,490 s each on 16 vCPUs (AMD EPYC, Intel Xeon).", "r²SCAN+rVV10 force constants in VASP, 4 runs (100 atoms): 427 to 742 s each on 16 vCPUs (AMD EPYC, Intel Xeon).", "r²SCAN+rVV10 elastic constants in VASP, 6 runs (100 atoms): 644 to 2,364 s each on 16 vCPUs (AMD EPYC, Intel Xeon).", "HSE06 levels in VASP, 4 runs (100 atoms): 181 to 262 s each on 16 vCPUs (AMD EPYC, Intel Xeon).", "r²SCAN optical spectrum in VASP, 4 runs (100 atoms): 479 to 641 s each on 16 vCPUs (AMD EPYC, Intel Xeon)."]}